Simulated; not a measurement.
{"formula": "Ca2TiMoO6", "space_group": "P-1", "property": "Bader charges", "method": {"name": "r²SCAN+U (U = 1.4 eV on Ti and 2.7 eV on Mo), with Bader's analysis of the density", "program": "our DFT code", "known_error": "In our tests on over 100 crystals, our DFT code's and VASP's mean charges of an element differed by 0.01 e in the median, and by about 0.3 e at most, in perchlorates, where our DFT code's match a calculation with all the electrons."}, "notes": ["A Bader charge is not an oxidation state: in a salt it's usually smaller, and in an alloy it also counts how the atoms share the space.", "Our own script averages the atoms' charges, and gives any maximum of the density on a bond between two like atoms of a non-metal or metalloid to those atoms.", "The remaining notes are on the crystal's structure and ground state.", "The gap in r²SCAN+U may be too narrow, but a U on Mo or W can also open a gap in a crystal that is really a metal.", "r²SCAN+U can choose the wrong magnetic order, or give one to a crystal that really has none.", "With a U, an order of the d orbitals can distort a crystal far more than it really does."], "values": {"mean_charges_e": {"Ca": 1.6, "Ti": 2.37, "Mo": 2.35, "O": -1.32}, "mean_basin_volumes_Å3": {"Ca": 11.4, "Ti": 6.8, "Mo": 10.2, "O": 12.7}}, "structure": {"cell": {"a": 5.421, "b": 5.573, "c": 7.673, "alpha": 89.89, "beta": 89.73, "gamma": 89.98}, "sites": [["Ca", "2i", 0.0143, 0.5529, 0.251], ["Ca", "2i", 0.4884, 0.0449, 0.249], ["Ti", "1a", 0, 0, 0], ["Ti", "1b", 0, 0, 0.5], ["Mo", "1e", 0.5, 0.5, 0], ["Mo", "1h", 0.5, 0.5, 0.5], ["O", "2i", 0.0863, 0.0255, 0.7496], ["O", "2i", 0.1958, 0.285, 0.4516], ["O", "2i", 0.2018, 0.2928, 0.0446], ["O", "2i", 0.2873, 0.8026, 0.0458], ["O", "2i", 0.2937, 0.7947, 0.4545], ["O", "2i", 0.4135, 0.5241, 0.7501]], "relaxed_in": "r²SCAN+U (U = 1.4 eV on Ti and 2.7 eV on Mo)", "starting_structure": "a calculated one from the Open Quantum Materials Database"}, "ground_state": {"method": "r²SCAN+U", "program": "our DFT code", "energy_above_hull_meV_per_atom": 5, "magnetic_order": "antiferromagnetic"}, "notes_on_the_results": {"notes": ["The remaining notes are on the crystal's structure and ground state.", "The crystal's structure is within 0.1 Å of space group P2_1/m.", "The crystal's relaxation began in space group P2_1/m with 20 atoms in the primitive cell, and didn't keep that symmetry."]}, "run_times": {"this_property": ["Our DFT code, r²SCAN+U single point with Bader charges (40 atoms, 90 k-points, spin-polarised): 87 s on 16 vCPUs (AMD EPYC)."]}}